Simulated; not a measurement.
{"formula": "Ca3MgAl", "space_group": "Pm-3m", "property": "plasma frequency and Fermi velocity", "method": {"name": "r²SCAN", "program": "The DFT code and BoltzTraP2 26.3.1", "known_error": "In our tests on 28 metals, its plasma frequencies missed the measured ones by 13% in the median and were mostly too high, most of all in the magnets Fe and FeSn, at 1.7 and 2.6 times the measured."}, "notes": ["BoltzTraP2 interpolated the bands from 330 irreducible k-points. The sums over the Fermi surface are at 300 K, without spin–orbit coupling. The plasma frequency is Drude's, unscreened. All electrons are taken to have one mean free path λ, which isn't calculated. Correlations that make electrons heavier are left out."], "structure": {"cell": {"a": 7.771}, "sites": [["Ca", "1a", 0, 0, 0], ["Ca", "8g", 0.2701, 0.2701, 0.2701], ["Mg", "3d", 0.5, 0, 0], ["Al", "3c", 0, 0.5, 0.5]], "relaxed_in": "r²SCAN", "starting_structure": "a calculated one from the Alexandria database"}, "values": {"plasma_frequency_eV": 3.34, "rms_fermi_velocity_1e5_m_per_s": 4.62, "resistivity_times_mean_free_path_1e-16_ohm_m2": 21.8}, "ground_state": {"method": "r²SCAN", "program": "dft", "energy_above_hull_meV_per_atom": 72, "magnetic_order": "none"}, "notes_on_the_results": {"notes": ["On their own k-mesh, these sums have 0.63 states per eV and atom at the Fermi level.", "The remaining notes are on the crystal's structure and ground state.", "Another structure of this formula, one from Alexandria in space group Cmcm, lies 28 meV per atom below the crystal."]}, "run_times": {"this_property": ["r²SCAN single point with band energies (15 atoms, 5×5×5 k-mesh, bands at 19 k-points): 22 s on 4 vCPUs (Intel Xeon).", "r²SCAN single point with band energies, 8 runs (15 atoms, 5×5×5 k-mesh): from 7 s (bands at 60 k-points) to 35 s (bands at 320 k-points) on 16 vCPUs, summing to 2.6 min.", "BoltzTraP2, band interpolation and Boltzmann transport, 5 runs (15 atoms, 14 bands): from 3 s (19 irreducible k-points) to 7 s (330 irreducible k-points) on 4 vCPUs (AMD EPYC), summing to 24 s.", "Together these used 45 vCPU-minutes."]}}